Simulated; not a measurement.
{"formula": "Ag2CdGeSe4", "space_group": "I-42m", "property": "quasiparticle band gap", "method": {"name": "G₀W₀ from HSE06 with the DFT code's correction for the incomplete basis, without phonons or spin–orbit coupling, but for the values that name the coupling", "program": "The DFT code, with the basis correction from", "known_error": "In our tests on 27 compounds of Ag, G₀W₀ from HSE06 with the basis correction and the self-energy's diagonal alone missed 14 measured band gaps by 0.3 eV on average (by 11% in the median) and by 0.8 at worst, and was too wide in 13 and too narrow in 1. It lay from 0.01 eV above to 1.25 eV above the 13 measured optical gaps, which excitons can lower, and differed from them by 20% in the median. Spin–orbit coupling was included in 1 of those tests."}, "notes": ["For the gap with spin–orbit coupling, each band edge is moved as the coupling moves it in r²SCAN."], "structure": {"cell": {"a": 5.856, "c": 12.126}, "sites": [["Ag", "4d", 0, 0.5, 0.25], ["Cd", "2a", 0, 0, 0], ["Ge", "2b", 0, 0, 0.5], ["Se", "8i", 0.2286, 0.2286, 0.3812]], "relaxed_in": "r²SCAN+rVV10", "starting_structure": "a calculated one, made by putting other elements into a structure from the Materials Project or the Crystallography Open Database and relaxing it with the learned potential PET-OMat"}, "values": {"band_gap_eV": 1.31, "gap_type": "direct", "valence_top_at": "Γ", "conduction_bottom_at": "Γ", "least_direct_gap_eV": 1.31, "numerical_error_eV": 0.25, "quasiparticle_weight_at_valence_top": 0.77, "quasiparticle_weight_at_conduction_bottom": 0.79, "gap_between_the_same_states_in_HSE06_eV": 0.88, "gap_between_the_same_states_with_bare_exchange_eV": 6.3, "band_gap_with_spin_orbit_eV": 1.24, "least_direct_gap_with_spin_orbit_eV": 1.24}, "ground_state": {"method": "r²SCAN+rVV10", "program": "dft", "energy_above_hull_meV_per_atom": 21, "band_gap_eV": 0.28, "magnetic_order": "none"}, "notes_on_the_results": {"notes": ["On 64 k-points, with the screening and the empty bands cut off at 100 eV, G₀W₀'s gap is an unconverged 1.04 eV between the final edge states. Extrapolating the mesh, from 32 and 64 points, changes that by +0.05 eV. The DFT code's own correction for the incomplete basis, taken from two further runs on that finer mesh, one without it and one with it and with the program's own choice of bands and screening cutoff, changes it by +0.22 eV. The numerical error is about ±0.25 eV, mostly from the basis. The basis's share of that error isn't measured for this crystal, but is taken as 40% of the correction, and at least 0.25 eV.", "The compact d levels of Ag converge very slowly with the basis in GW, so where they form a band edge, the gap rests on the DFT code's correction for that basis, and may be off by a few tenths of an eV.", "With the coupling, r²SCAN's least direct gap is 0.25 eV. Its bands are taken not to be inverted, since the states on the gap's two sides don't exchange their weights on the elements.", "As is usual, this G₀W₀ takes only the self-energy's diagonal, and linearises the quasiparticle equation. The weights Z are from the runs without the basis correction.", "The DFT code gives the quasiparticle levels and their correction for the basis, and our own scripts extrapolate them in k-points and interpolate them onto a denser mesh of k-points."]}, "run_times": {"this_property": ["G₀W₀@HSE06 quasiparticle energies with their ground state, 2 runs (8 atoms, 540 bands, 100 eV screening cutoff): 33 s (32 k-points) and 52 s (4×4×4 k-mesh) on 16 vCPUs (AMD EPYC).", "r²SCAN+rVV10 single point with band energies (8 atoms, 147 k-points, bands at 10 k-points): 18 s on 4 vCPUs (Intel Xeon Platinum 8375C).", "G₀W₀@HSE06 quasiparticle energies without the basis correction, with their ground state (8 atoms, 4×4×4 k-mesh, 540 bands, 100 eV screening cutoff): 7.8 min on 4 vCPUs (Intel Xeon).", "G₀W₀@HSE06 quasiparticle energies with the basis correction, with their ground state (8 atoms, 4×4×4 k-mesh, 348 bands, 100 eV screening cutoff): 6.2 min on 4 vCPUs (Intel Xeon).", "r²SCAN single point, 2 runs (8 atoms): 10 s (75 k-points) and 18 s (200 k-points) on 4 vCPUs (AMD EPYC).", "r²SCAN single point with band energies, 2 runs (8 atoms, 147 k-points): 12 s (bands at 3 k-points) and 26 s (bands at 70 k-points) on 4 vCPUs (AMD EPYC).", "r²SCAN+SOC single point with band energies, 2 runs (8 atoms, 75 k-points): 49 s (bands at 8 k-points) and 51 s (with a search for the band edges over many further k-points) on 4 vCPUs (Intel Xeon 6975P-C).", "r²SCAN single point with band energies (8 atoms, 75 k-points, bands at 8 k-points): 10 s on 4 vCPUs (Intel Xeon 6975P-C).", "Together these used 92 vCPU-minutes."]}}